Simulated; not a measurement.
{"formula": "Ac3Cu2MnO9", "space_group": "P-3m1", "property": "refractive index and optical absorption", "method": {"name": "r²SCAN+U by independent particles, moved to HSE06's gap, without excitons, local fields, phonons or spin–orbit coupling", "program": "dft", "known_error": "We have no test on magnets, and in our tests on 54 other crystals with direct gaps over 1.2 eV, it missed the refractive index measured below the gap by 3% on average."}, "notes": ["HSE06 can hold up moments and open a false gap in a compound that is really a metal, as many with one d electron or a mixed valence are.", "The onsets share the error of HSE06's gap. In our tests on 44 magnetic insulators of 3d metals, HSE06 missed the measured gap, mostly an edge of absorption, by 0.7 eV on average, and was usually too wide.", "The remaining notes are on the crystal's structure and ground state.", "r²SCAN+U can choose the wrong magnetic order, or give one to a crystal that really has none."], "caution": "Some of these results are doubtful; see the notes after them.", "values": {"refractive_index_at_long_wavelengths": 3.49, "electronic_permittivity": 12.5, "refractive_index_at_589_nm": 2.59, "refractive_index_at_589_nm_by_polarisation": {"across c": 2.18, "along c": 3.16}, "birefringence_at_long_wavelengths": 1.202, "birefringence_at_589_nm": 2.7, "abbe_number": null, "onset_of_direct_absorption_at_1_per_μm_eV": 1.15, "onset_above_band_gap_eV": 0.02, "onset_of_direct_absorption_at_10_per_μm_eV": 1.24, "direct_absorption_at_589_nm_per_μm": 48, "efficiency_of_an_ideal_solar_cell_0.5_μm_thick_by_direct_absorption_percent": 32.7}, "structure": {"cell": {"a": 5.548, "c": 6.809}, "sites": [["Cu", "2d", "1/3", "2/3", 0.3348], ["Mn", "1a", 0, 0, 0], ["Ac", "1b", 0, 0, 0.5], ["Ac", "2d", "1/3", "2/3", 0.8305], ["O", "3f", 0.5, 0, 0.5], ["O", "6i", 0.1622, 0.8378, 0.1614]], "relaxed_in": "r²SCAN+U (U = 1.7 eV on Mn)", "starting_structure": "a calculated one from the Alexandria database"}, "ground_state": {"method": "r²SCAN+U", "program": "dft", "energy_above_hull_meV_per_atom": 0, "magnetic_order": "antiferromagnetic"}, "notes_on_the_results": {"notes": ["Every transition is moved up by 0.81 eV, which makes the least direct gap 1.12 eV, as in HSE06. That is also its band gap.", "The transition across r²SCAN+U's least direct gap is forbidden or nearly so: its Kane energy 2|p|²/m is under 0.01 eV. The first transition at that point whose mean Kane energy is 1 eV or more lies 0.30 eV higher.", "Some polarisation reaches 1 per μm at 1.13 eV, and at 1.34 eV all of them do, a spread of 0.21 eV.", "Up to 8 eV, the mean ε₂, smoothed by 0.1 eV, has peaks of 18 at 1.7 eV, 6.2 at 3.3 eV and 3.3 at 6.1 eV.", "Light of 589 nm lies above the direct gap, so the index there is the real part of a complex one, which we haven't tested and which can change fast with the wavelength. The mean index doesn't rise from 656 nm to 486, where it is 2.88 and 2.01, so it has no Abbe number.", "The mean indices, the absorption, its onsets and the efficiency are from n and k averaged over the three principal polarisations, whose permittivities are the eigenvalues of the complex tensor. The electronic permittivity is the mean of those eigenvalues in the static limit, and so needn't be the mean index squared. At 589 nm the three polarisations have indices of 1.07, 2.94 and 3.77, and coefficients 4πk/λ of 72, 48 and 24 per μm. The calculated state has less symmetry than the space group, so the principal polarisations aren't those that the space group singles out, and this spectrum is that of one domain. A figure across c is from ε averaged over that plane. The onsets that are given for single polarisations are for linear ones, which needn't be these. Where the polarisations differ much, a real film or powder can be far from their mean, depending on its grains' size and orientation. For the first polarisation, ε₁ is negative, and a flat face would reflect 73% of the light, so the coefficient says how fast light dies away inside the crystal, and not how much of a beam is absorbed. Strong transitions at lower photon energies push at least one polarisation's ε₁ near or below zero there. Local fields and those transitions' lifetimes would move and weaken that resonance, so the values at this wavelength are only rough.", "Sunlight (AM1.5G) offers 43.7 mA/cm² above the band gap of 1.12 eV, of which a film 500 nm thick on a mirror, with no reflection at its front, absorbs 42.8. With only the radiative loss of a perfect absorber with that gap, a film's efficiency would be 32.7%. That is as uncertain as the absorption near the edge.", "The shift exceeds the gap that it corrects, so the strength of the absorption near the edge is uncertain. Where that absorption is strong, the index is uncertain too, even at long wavelengths. In a magnet one shift for all transitions is crude, and those within an ion's own shell, which colour many such crystals, are missing. Its magnetic order, with its orbitals, has less symmetry than the given structure, and so adds to any difference between polarisations. Domains, or warmth, would average that part out.", "The order of its spins splits polarisations that the given structure makes alike, so the spread of the onsets is unsure, and the birefringence may owe something to that order.", "The remaining notes are on the crystal's structure and ground state.", "In its magnetic order, a distortion strains the crystal by up to 1.4% and shifts atoms by up to 0.04 Å, which is averaged out in the structure that is given.", "The ground state's band edges weren't searched for again with spin–orbit coupling, so its gap with that may be too wide.", "The crystal has moments on Cu, which has no U, and in our tests on such compounds so narrow a gap in r²SCAN+U was typically a seventh of HSE06's."]}, "run_times": {"this_property": ["HSE06 single point with band energies (30 atoms, 12 k-points, bands at 3 k-points, spin-polarised): 35 s on 32 vCPUs (Intel Xeon).", "r²SCAN+U single point with independent-particle optics, 2 runs (30 atoms, 120 k-points, spin-polarised): 2.0 min (1 k-point for the optics, 117 empty bands) and 2.5 h (164 empty bands, k·p interpolation between the k-points) on 16 vCPUs (Intel Xeon).", "Together these used 42 vCPU-hours."]}}